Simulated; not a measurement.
{"formula": "CuPd2Te4", "space_group": "C2/m", "property": "orbital make-up of the electronic states", "method": {"name": "r²SCAN, with Löwdin's projections of the states", "program": "our DFT code", "known_error": "In our tests on 61 crystals, our DFT code and VASP agreed within 0.05 eV on a centre and 1 point on a share nine times in ten, but another choice of orbitals often changes a share by 10 to 60% of itself, and typically moves a centre by 0.1 eV, or by 0.3 for an early metal's d and 0.7 for a metal's p."}, "notes": ["Our DFT code projects the states on free atoms' orbitals, made orthogonal by Löwdin's method, and our own script averages over energy, so counts and shares are approximate.", "A shell's centre is the mean energy of the middle 80% of its filled states, over all its element's atoms, and its marks are the means around their 10% and 90% points. Its count includes its share of the bonds, so a formally empty shell has one too.", "Energies are from the Fermi level, and states are counted down to −12 eV, or −17 for Te 5s and Te 5p. A shell may have gaps between its marks, so its centre is a mean and needn't be a level. Weight in a distant band can pull a mark far out, and the centre too.", "Densities of states are of both spins, and are converged to about 5%, except beside narrow peaks and in dips. Those at the Fermi level are averaged over about 0.1 eV, so beside a steep edge they take in its tail.", "The rest of the states lies in shells that aren't named, such as most elements' outer s, or in no orbital, as between the atoms. Most metals' empty p shells aren't projected on, so their neighbours' counts and shares take in part of that weight.", "These states are calculated without spin–orbit coupling, which would split Te 5p."], "values": {"filled_shells": {"Cu 3d": {"electrons_per_atom": 9.7, "centre_eV": -3.06, "lower_mark_eV": -4.3, "upper_mark_eV": -1.8}, "Pd 4d": {"electrons_per_atom": 9.2, "centre_eV": -3.64, "lower_mark_eV": -5.3, "upper_mark_eV": -2.0}, "Te 5s": {"electrons_per_atom": 1.9, "centre_eV": -11.78, "lower_mark_eV": -12.9, "upper_mark_eV": -6.5}, "Te 5p": {"electrons_per_atom": 4.2, "centre_eV": -3.58, "lower_mark_eV": -6.0, "upper_mark_eV": -0.8}}, "states_at_the_fermi_level_per_eV_per_atom": 0.57, "mean_states_per_eV_per_atom_in_ranges_from_the_fermi_level": {"−1.5 to 0 eV": 0.51, "−0.3 to 0 eV": 0.49, "0 to 0.3 eV": 0.61, "0 to 1.5 eV": 0.59}, "shares_at_the_fermi_level_percent": {"Te 5p": 65, "Pd 4d": 21, "Cu 3d": 4, "Te 5s": 4, "the rest": 6}, "states_at_the_fermi_level_per_eV_per_atom_of_its_element": {"Cu 3d": 0.17, "Pd 4d": 0.43, "Te 5s": 0.036, "Te 5p": 0.64}}, "structure": {"cell": {"a": 13.003, "b": 4.154, "c": 7.16, "beta": 123.28}, "sites": [["Cu", "2a", 0, 0, 0], ["Pd", "4i", 0.2494, 0, 0.2417], ["Te", "4i", 0.1218, 0, 0.779], ["Te", "4i", 0.3759, 0, 0.7046]], "relaxed_in": "r²SCAN", "starting_structure": "a calculated one from the Alexandria database"}, "ground_state": {"method": "r²SCAN", "program": "our DFT code", "energy_above_hull_meV_per_atom": 49, "magnetic_order": "none"}, "notes_on_the_results": {"notes": ["Within 1.5 eV of the Fermi level the density of states, per eV and atom and averaged over about 0.1 eV, is highest (0.76) at −1.40 eV. Within 1.5 eV of the Fermi level it is lowest (0.40) at −0.75 eV."]}, "run_times": {"this_property": ["Our DFT code, r²SCAN single point with density of states (7 atoms, 10×10×10 k-mesh, 18×18×18 k-mesh for the density of states): 82 s on 16 vCPUs (AMD EPYC)."]}}